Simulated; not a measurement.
{"formula": "TlGeVCl6", "space_group": "P312", "property": "relaxed structure and formation energy", "method": {"name": "r²SCAN+U+rVV10 (U = 1 eV on V)", "program": "our DFT code", "known_error": "On oxides and halides with a U in our tests, it missed measured formation enthalpies by 0.03 eV per atom and volumes by 2% on average. Its competing phases and elements may have used any of our builds. Put on one zero, their energies agreed within 0.13 meV per atom in nine of ten, but about one magnetic run in fifty ended in another state."}, "notes": ["A learned potential took the relaxation's first steps, and DFT finished it. No distortion of lower symmetry was looked for, except any that an order of spins or orbitals brings, so the crystal may be unstable against one.", "The values with spin–orbit coupling rest on a further run, with no atom moved and the spins started along c. All the others leave it out. In our tests on six compounds, our DFT code and VASP differed by 0.01 eV per atom on average in the coupling's effect on the formation energy.", "The hull is built from a list of measured and predicted phases of these elements, in the same method. Most of those were relaxed by a learned potential and then loosely by DFT, which in a few left the potential's cell as it was.", "The energies of the metals with a U, and of O₂, F₂ and Cl₂, each have a shift that is fitted to measured formation enthalpies.", "Our list of phases has no other structure of this formula, so none was compared.", "In our tests on five chlorides and bromides, the gap in r²SCAN with a U was up to 1.5 eV too narrow.", "r²SCAN+U+rVV10 can choose the wrong magnetic order, or give one to a crystal that really has none."], "caution": "Some of these results are doubtful; see the notes after them.", "values": {"formation_energy_eV_per_atom": -1.184, "energy_above_hull_meV_per_atom": 74, "band_gap_eV": 0.72, "gap_is_direct": false, "least_direct_gap_eV": 0.75, "density_g_per_cm3": 3.53, "volume_Å3_per_atom": 28.23, "magnetic_order": "ferromagnetic", "kind_of_order_is_decided_in_this_method": false, "net_moment_μB_per_formula_unit": 2.0, "formation_energy_with_spin_orbit_eV_per_atom": -1.163, "band_gap_with_spin_orbit_eV": 0.7, "dimensions_of_bonding": 3, "is_polar": false, "nearest_neighbours_Å": {"V–Cl": 2.4, "Ge–Cl": 2.63, "Tl–Cl": 3.13}, "neighbours": {"Tl": "6 Cl at 3.13 Å [TlCl₆ octahedron, angles 84 to 100°]", "Ge": "6 Cl at 2.63 Å [GeCl₆ octahedron, angles 78 to 95°]", "V": "6 Cl at 2.40 Å [VCl₆ octahedron, angles 87 to 94°]", "Cl": "1 V at 2.40 Å, 1 Ge at 2.63 Å (V–Cl–Ge 98°) and 1 Tl at 3.13 Å"}, "shortest_distances_of_other_pairs_Å": {"Ge–V": 3.8}, "lowest_mixture_of_other_formulas": [{"formula": "GeCl4", "space_group": "P2_1/c", "share_of_atoms": 0.278, "formation_energy_eV_per_atom": -1.065, "structure_is_from": "the Materials Project"}, {"formula": "TlGeCl3", "space_group": "P2_1/m", "share_of_atoms": 0.278, "formation_energy_eV_per_atom": -1.033, "structure_is_from": "Alexandria"}, {"formula": "TlVCl3", "space_group": "P6_3/mmc", "share_of_atoms": 0.278, "formation_energy_eV_per_atom": -1.456, "structure_is_from": "the Materials Project"}, {"formula": "VCl2", "space_group": "P-3m1", "share_of_atoms": 0.167, "formation_energy_eV_per_atom": -1.623, "structure_is_from": "the Materials Project"}], "energy_above_that_mixture_meV_per_atom": 74}, "structure": {"cell": {"a": 6.575, "c": 6.787}, "sites": [["Tl", "1a", 0, 0, 0], ["Ge", "1d", "1/3", "2/3", 0.5], ["V", "1f", "2/3", "1/3", 0.5], ["Cl", "6l", 0.3798, 0.0271, 0.7054]], "relaxed_in": "r²SCAN+U+rVV10 (U = 1 eV on V)", "before_relaxation": {"source": "a calculated one from the Alexandria database", "space_group": "P312", "cell": {"a": 6.653, "c": 6.957}, "sites": [["Tl", "1a", 0, 0, 0], ["Ge", "1d", "1/3", "2/3", 0.5], ["V", "1f", "2/3", "1/3", 0.5], ["Cl", "6l", 0.3841, 0.0279, 0.6995]]}}, "notes_on_the_results": {"notes": ["Through its 6 Cl, Tl shares corners with 6 Ge and 6 V. Through its 6 Cl, Ge shares edges with 3 V, and corners with 6 Tl. Through its 6 Cl, V shares edges with 3 Ge, and corners with 6 Tl.", "The formation energy is relative to hcp Tl, diamond Ge, V's fitted energy and Cl₂'s fitted energy.", "The magnetic order is undecided, since the lowest states are too close to rank with confidence.", "The gap depends on the order: in r²SCAN+U+rVV10 and on the same k-points, another state, with opposed spins and no net moment, has a gap that is 0.09 eV wider.", "Occupations of the d shells' natural orbitals, out of 1 for each spin, with U = 1 eV on V: V, majority 0.99 × 2, 0.27 × 2, 0.20 and minority 0.22 × 2, 0.09, 0.07 × 2.", "The electrons with a U may settle in several states, and this is the lowest that a search found in this cell.", "The band gap is indirect, from a point near k = (0.35, 0.31, 0.16) to a point near k = (0.65, −0.31, 0.07). At their nearest, the two edges' k-points lie 0.21 Å⁻¹ apart. Both edges of the gap belong to the majority spin. The least direct gap within one spin lies at a point near k = (0.33, 0.33, 0.08). Here k is in the reciprocal axes of the conventional cell."]}, "run_times": {"relaxation_and_ground_state": ["The learned potential PET-OMat, first guess at the structure, which DFT may not use (9 atoms): 8 s on 4 vCPUs (AMD EPYC).", "Our DFT code, r²SCAN+U+rVV10 single point, 6 runs (spin-polarised): from 9 s (9 atoms, 3×3×3 k-mesh, light settings) to 27 s (18 atoms, 32 k-points, light settings) on 4 vCPUs (Intel Xeon), summing to 1.7 min.", "Our DFT code, r²SCAN+U+rVV10 single point, 4 runs (spin-polarised): from 13 s (9 atoms, 192 k-points) to 28 s (36 atoms, 16 k-points, light settings) on 16 vCPUs (Intel Xeon), summing to 75 s.", "Our DFT code, r²SCAN+U+rVV10 search for the lowest filling of the orbitals, 2 runs (9 atoms, 12 k-points, spin-polarised, light settings): 17 s to 2.1 min each on 4 vCPUs (Intel Xeon).", "Our DFT code, r²SCAN+U+rVV10 relaxation, 3 runs (spin-polarised): from 10 s (9 atoms, 192 k-points, 2 steps) to 28 s (18 atoms, 96 k-points, 2 steps) on 16 vCPUs, summing to 55 s.", "Our DFT code, r²SCAN+U+rVV10 single point (9 atoms, 4×4×4 k-mesh, light settings): 20 s on 4 vCPUs (Intel Xeon).", "Our DFT code, r²SCAN+U+rVV10 single point with band energies, 3 runs (9 atoms, 192 k-points, spin-polarised): from 19 s (bands at 45 k-points) to 24 s (bands at 42 k-points) on 16 vCPUs (Intel Xeon), summing to 64 s.", "Our DFT code, r²SCAN+U+rVV10 single point with band energies (9 atoms, 4×4×4 k-mesh, bands at 17 k-points, spin-polarised): 36 s on 4 vCPUs (Intel Xeon).", "Our DFT code, r²SCAN+U+rVV10+SOC single point with band energies (9 atoms, 4×4×4 k-mesh, bands at 17 k-points): 23 s on 16 vCPUs (Intel Xeon).", "Together these used 78 vCPU-minutes."]}}